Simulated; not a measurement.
{"formula": "Te3Se", "space_group": "P4/mmm", "property": "band gap", "method": {"name": "HSE06, without phonons or spin–orbit coupling", "program": "dft", "known_error": "In our tests HSE06 closed several narrow gaps, of up to 0.3 eV, and an optical one of 0.75 eV. A zero can also be false where the real crystal has a lower symmetry."}, "notes": ["The calculation keeps the crystal's symmetry, so it could miss a gap that needs orbitals or charges to order, or atoms to pair."], "values": {"band_gap_eV": 0.0, "band_gap_with_spin_orbit_eV": null}, "structure": {"cell": {"a": 4.363, "c": 6.178}, "sites": [["Te", "1a", 0, 0, 0], ["Te", "1b", 0, 0, 0.5], ["Te", "1c", 0.5, 0.5, 0], ["Se", "1d", 0.5, 0.5, 0.5]], "relaxed_in": "r²SCAN+rVV10", "starting_structure": "a calculated one from the Alexandria database"}, "ground_state": {"method": "r²SCAN+rVV10", "program": "dft", "energy_above_hull_meV_per_atom": 128, "band_gap_eV": 0.0, "band_gap_with_spin_orbit_eV": 0.0, "magnetic_order": "none"}, "notes_on_the_results": {"notes": ["HSE06 with spin–orbit coupling wasn't run, since so plain a metal would have no gap with it either."]}, "run_times": {"this_property": ["HSE06 single point with band energies (4 atoms, 108 k-points, bands at 6 k-points): 15 s on 16 vCPUs (AMD EPYC)."]}}